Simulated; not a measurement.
{"formula": "C12H16Cl2N2Si", "space_group": "P-1", "property": "effective masses", "method": {"name": "r²SCAN+rVV10 without spin–orbit coupling or phonons, as the bare bands' conductivity masses, averaged over each edge's carriers at 300 K", "program": "The DFT code and BoltzTraP2 26.3.1"}, "notes": ["A carrier's mass is the harmonic mean over directions.", "The distance to the next band is the least at one k-point, among the states within 0.1 eV of the edge.", "Coordinates of k are in the reciprocal axes of the conventional cell.", "The remaining notes are on the crystal's structure and ground state.", "In a crystal of molecules, the gap in r²SCAN+rVV10 was typically 35 to 45% narrower than by G₀W₀ in our tests."], "structure": {"cell": {"a": 5.911, "b": 7.277, "c": 8.363, "alpha": 67.12, "beta": 77.63, "gamma": 79.59}, "sites": [["N", "2i", 0.2506, 0.8695, 0.8712], ["H", "2i", 0.0529, 0.93, 0.6789], ["H", "2i", 0.1654, 1.002, 0.1094], ["H", "2i", 0.1741, 0.7016, 0.478], ["H", "2i", 0.2151, 0.3752, 0.0992], ["H", "2i", 0.27, 0.3935, 0.3801], ["H", "2i", 0.3274, 0.9125, 0.3577], ["H", "2i", 0.4655, 0.7977, 0.0568], ["H", "2i", 0.4787, 0.6717, 0.4041], ["Si", "1a", 0, 0, 0], ["C", "2i", 0.2192, 0.8599, 0.7209], ["C", "2i", 0.339, 0.7615, 0.4578], ["C", "2i", 0.3736, 0.3078, 0.1543], ["C", "2i", 0.386, 0.7668, 0.6243], ["C", "2i", 0.4058, 0.3181, 0.3102], ["C", "2i", 0.4503, 0.7872, 0.9338], ["Cl", "2i", 0.0905, 0.3102, 0.8008]], "relaxed_in": "r²SCAN+rVV10", "starting_structure": "a measured one from the Crystallography Open Database"}, "values": {"electron_mass_mₑ": 9.7, "electron_masses_by_direction_mₑ": {"at 10° from [10−1]": 4.2, "at 10° from the normal to the ac plane": 22, "at 21° from a": 39}, "electron_density_of_states_mass_mₑ": 13, "effective_density_of_conduction_states_at_300_K_per_cm3": 1.1e+21, "conduction_bottom_at": "near k = (0.2, 0.3, −0.33)", "distance_to_the_next_conduction_band_eV": 0.22, "hole_mass_mₑ": 4.6, "hole_masses_by_direction_mₑ": {"at 12° from [110]": 2.4, "at 6° from [01−1]": 6.6, "at 24° from [1−10]": 12}, "hole_density_of_states_mass_mₑ": 6.8, "effective_density_of_valence_states_at_300_K_per_cm3": 4.5e+20, "valence_top_at": "near k = (0.1, −0.25, 0.27)", "distance_to_the_next_valence_band_eV": 0.01}, "ground_state": {"method": "r²SCAN+rVV10", "program": "dft", "energy_above_hull_meV_per_atom": 190, "magnetic_order": "none"}, "notes_on_the_results": {"notes": ["The remaining notes are on the crystal's structure and ground state.", "Its volume ends 6% smaller than in the measured structure from which it began. The calculation leaves out thermal and zero-point expansion."], "on_the_method": {"known_error": "We have no test on crystals of molecules or on bands as narrow as its electrons' and holes', whose masses depend strongly on the functional, and whose real carriers often hop as small polarons."}}, "run_times": {"this_property": ["r²SCAN+rVV10 single point with band energies, 6 runs (33 atoms, 36 k-points): from 7 s (bands at 2 k-points) to 27 s (bands at 320 k-points) on 16 vCPUs (Intel Xeon), summing to 93 s.", "BoltzTraP2, band interpolation and Boltzmann transport (33 atoms, 6 bands, 515 irreducible k-points): 10 s on 4 vCPUs (AMD EPYC).", "Together these used 25 vCPU-minutes."]}}